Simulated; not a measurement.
{"material": "amorphous SiO₂/largely crystalline HfO₂ with an oxide layer of 50% La and 50% Lu, at 10.9×10¹⁴ cations/cm²", "family": "thinner and thicker dipole layers between amorphous silica and largely crystalline hafnia", "design": {"dopant": "La", "codopant": "Lu", "share": 50, "cations": 12}, "added_cations_1e14_per_cm2": {"La": 5.44, "Lu": 5.44}, "method": "Learned potentials made this structure. NEP89 quenched the two films, and PET-MAD relaxed them, and then, with every mass set to 25 u, melted the middle of the stack at 5000 K, held it at 3200 K for 4.5 ps, cooled it to 1400 K in 9 ps and then to 100 K, and relaxed it. r²SCAN at 500 eV (PAW, Γ point, dipole correction) then relaxed it for up to 12 steps, towards 0.12 eV/Å. Atoms tagged 0 stayed where the potentials put them, and those tagged 2 moved as one body. The undoped stacks' and crystalline oxides' values were calculated beforehand in the DFT code, with the same PAW files. A threshold shift is the vacuum step of a blank, which is the same stack with a layer of HfO₂, less this stack's. The blank's layer has as many cations as this one. What HSE06 adds to the blank is taken from a blank with eight. No cell was tested for whether bonds still join the silica to the hafnia.", "check_against_measurements": "At this dose the method failed its check. With La, Al and Y, mean shifts from the blank were 0.37 V off, where predicting no shift gives 0.29, though the three came out in the measured order. From the stack with no layer, which wasn't the check's zero, they were 0.20 V off. The measured values were interpolated or scaled from other doses, and the other elements and quantities are unchecked at this one. Measured with La alone, in other stacks: −55 mV for each 10¹⁴/cm² (Suarez-Segovia et al., IEEE Electron Device Letters), and −0.35 V from a cap of unknown dose (Sato et al., VLSI Symposium 2008). No measured shift was compared for Lu.", "limits": "There is no silicon channel, gate metal or fixed charge, and the layer was put at the interface by hand. The potentials have no explicit long-range electrostatics. PET-MAD's energies favour large dipoles more than r²SCAN's do, so it probably exaggerates differences between layers. The slab's free faces can set its gap. The melt's height is fixed by an assumed volume for each oxide, which the added thickness mostly repeats.", "note": "This is one small glass. Its step scatters from glass to glass by 0.6 to 1.2 V, depending on the layer, so only the mean of many is a prediction. A state's shares are as the DFT code divides it among the atoms, and another division would give other shares.", "zero_of_the_shifts": "The blank only adds HfO₂ to HfO₂, which should shift nothing, yet its vacuum step lies 0.41 ± 0.05 V from that of the stack with no layer, for an unknown cause. So the zero of these shifts is unsure by about that much, and those from the blank were mostly more negative than the measured ones.", "threshold_shift_of_all_cells_V": {"mean": -0.626, "standard_error": 0.07, "cells": 127, "mean_from_the_stack_with_no_layer": -0.213}, "r2SCAN": {"vacuum_step_hafnia_less_silica_eV": -0.881, "slab_gap_eV": 4.171, "highest_filled_state_shares": {"O": 0.91, "Si": 0.0, "Hf": 0.03, "La": 0.02, "Lu": 0.03}, "lowest_empty_state_shares": {"O": 0.4, "Si": 0.0, "Hf": 0.6, "La": 0.0, "Lu": 0.0}, "threshold_shift_V": -0.948, "largest_force_left_eV_per_angstrom": 0.323, "dopants": {"La": {"effective_coordination_number": 5.73, "oxygen_bond_angstrom": 2.44, "share_of_its_oxygens_on_Si": 0.52, "share_of_its_oxygens_on_Hf": 0.44}, "Lu": {"effective_coordination_number": 5.32, "oxygen_bond_angstrom": 2.218, "share_of_its_oxygens_on_Si": 0.43, "share_of_its_oxygens_on_Hf": 0.6}}, "Si_O_Si_bridges": 39, "oxygens_on_one_Si": 18, "O_O_bonds": 0}, "structure_from_the_learned_potentials": {"cell_angstrom": [10.5, 10.5, 31.0], "elements": "O Si O O O O Si O O O Si O O O Si O O Si O Si O Si O O O Si O Si Si O Si Si O O O O Si O O O O O Si O O O O O Si Si Si Si O O O O O O O O Si O O Si Si Si O O Si O Si O O Hf O Hf Hf Hf Hf O Hf O Hf Hf O O Hf O Hf O Hf O Hf O O Hf O O O Hf O Hf O O O O O O O O O O Hf O O O O O O O O O O O Hf Hf Hf O Hf O O Hf O O O O Hf O Hf O Hf O O O La O Lu O La Lu O La La O La O O O O O O O Lu La O Lu O O O O O Lu Lu O", "tags": "010100001001101001000101011101000010001111011110110101011011111010010011112211221221121212112222111112212221122121222111122212211112121112222121111111111111111111111111111111", "positions_angstrom": [[2.121, 7.28, 5.384], [6.906, 9.66, 9.696], [10.264, 1.556, 8.12], [7.058, 6.498, 15.33], [2.691, 8.242, 7.874], [8.355, 8.876, 6.939], [4.831, 10.38, 6.268], [0.05, 10.174, 6.159], [9.439, 6.922, 16.085], [6.27, 8.581, 8.507], [0.687, 0.964, 6.896], [2.818, 9.535, 11.617], [1.385, 2.634, 10.078], [10.127, 7.461, 5.756], [3.687, 1.418, 13.37], [0.096, 8.623, 8.171], [5.405, 4.219, 6.534], [6.022, 4.697, 9.989], [1.073, 3.748, 7.724], [0.381, 2.865, 8.879], [3.674, 9.359, 5.69], [8.304, 5.76, 11.739], [3.021, 3.514, 5.861], [7.369, 0.753, 9.438], [0.8, 4.905, 5.401], [6.014, 2.252, 15.176], [8.303, 4.526, 12.886], [7.938, 7.545, 16.224], [0.868, 6.426, 5.968], [4.983, 4.638, 11.198], [1.425, 3.586, 6.149], [3.498, 0.993, 8.491], [4.831, 1.484, 5.794], [4.603, 10.494, 7.861], [5.564, 9.539, 10.68], [6.742, 6.724, 6.777], [9.913, 8.779, 6.709], [4.023, 2.496, 8.093], [3.518, 0.796, 10.096], [1.579, 6.434, 12.515], [7.998, 2.2, 11.602], [9.29, 3.102, 9.539], [6.857, 8.356, 7.021], [7.356, 5.505, 10.476], [3.924, 5.041, 17.461], [9.827, 5.891, 11.182], [9.483, 1.816, 17.792], [1.055, 6.288, 7.587], [0.515, 6.962, 11.413], [8.053, 2.885, 13.055], [1.317, 7.613, 8.477], [9.238, 9.565, 11.787], [0.813, 2.128, 5.746], [3.032, 2.595, 12.531], [2.126, 0.716, 7.638], [4.731, 0.51, 12.508], [5.518, 3.622, 15.915], [6.137, 9.443, 6.025], [6.629, 3.233, 9.545], [1.346, 7.235, 10.036], [4.197, 10.218, 11.171], [9.069, 2.553, 14.262], [6.555, 2.718, 13.724], [5.452, 5.758, 7.148], [7.903, 2.291, 9.953], [3.242, 7.932, 6.356], [4.287, 6.706, 6.541], [8.173, 9.097, 10.564], [4.372, 2.923, 6.55], [5.309, 5.519, 8.754], [3.977, 3.918, 16.303], [8.397, 9.806, 13.142], [2.552, 3.542, 20.123], [9.32, 3.76, 18.162], [2.452, 3.405, 23.594], [4.203, 4.819, 24.08], [2.524, 2.344, 21.684], [9.285, 2.157, 21.595], [4.202, 10.066, 24.094], [5.957, 5.931, 23.8], [6.093, 7.66, 21.579], [9.451, 3.401, 23.598], [0.702, 4.816, 24.08], [2.376, 5.548, 20.797], [10.134, 7.602, 20.409], [2.452, 0.679, 23.798], [9.366, 9.056, 21.499], [4.201, 8.692, 25.565], [2.52, 9.264, 21.132], [7.698, 3.444, 25.553], [2.872, 0.738, 16.093], [2.516, 0.782, 20.337], [9.453, 2.15, 25.182], [2.452, 8.653, 23.61], [4.199, 3.447, 25.551], [0.704, 10.065, 24.094], [1.444, 5.879, 19.055], [3.195, 7.381, 20.992], [4.61, 2.087, 21.414], [3.004, 8.59, 17.616], [8.953, 5.672, 19.068], [7.704, 4.817, 24.084], [0.702, 6.251, 25.611], [9.487, 0.406, 20.512], [4.203, 1.008, 25.61], [5.95, 3.407, 23.596], [5.95, 8.654, 23.61], [7.609, 9.978, 22.077], [7.769, 4.691, 21.969], [0.703, 1.007, 25.612], [0.705, 3.445, 25.551], [10.476, 4.415, 16.677], [2.453, 7.398, 25.189], [9.587, 3.526, 20.241], [7.708, 6.251, 25.614], [9.452, 0.674, 23.802], [5.955, 0.679, 23.8], [7.228, 2.124, 21.529], [8.032, 7.343, 21.692], [4.058, 4.697, 21.975], [0.756, 9.614, 22.014], [9.454, 5.929, 23.796], [9.451, 8.65, 23.609], [4.202, 6.252, 25.61], [5.894, 3.89, 21.334], [7.701, 10.064, 24.096], [5.953, 2.155, 25.181], [3.778, 0.098, 17.789], [9.291, 5.708, 21.015], [5.897, 5.995, 20.582], [4.298, 9.908, 21.971], [2.453, 2.155, 25.18], [6.142, 9.006, 20.212], [2.451, 5.931, 23.795], [1.607, 7.406, 16.764], [7.826, 4.242, 16.998], [5.995, 0.505, 21.232], [7.703, 1.006, 25.616], [9.454, 7.397, 25.189], [0.703, 8.692, 25.565], [5.954, 7.4, 25.191], [0.682, 5.259, 21.856], [7.698, 8.691, 25.567], [4.722, 7.811, 17.951], [6.485, 8.368, 13.574], [3.016, 4.483, 15.14], [0.318, 0.368, 18.767], [5.875, 0.91, 19.318], [6.105, 5.689, 18.24], [4.108, 2.077, 19.092], [6.806, 1.186, 16.027], [9.162, 0.515, 15.786], [3.539, 5.085, 12.782], [1.745, 9.06, 19.16], [2.366, 8.437, 13.729], [9.592, 9.476, 17.828], [0.676, 1.979, 22.114], [7.846, 7.01, 12.599], [10.194, 0.314, 11.422], [7.565, 7.575, 17.799], [4.487, 1.637, 14.786], [3.307, 2.591, 17.016], [10.211, 7.482, 18.244], [6.278, 9.659, 17.926], [4.246, 7.339, 13.387], [1.816, 5.386, 17.051], [7.569, 9.04, 15.686], [5.626, 3.642, 19.393], [2.39, 0.57, 13.913], [3.326, 9.288, 15.692], [1.056, 0.506, 16.618], [8.77, 4.958, 15.292], [1.542, 1.143, 11.462], [10.382, 8.347, 12.002]]}, "structure_after_r2SCAN": {"cell_angstrom": [10.5, 10.5, 31.0], "elements": "O Si O O O O Si O O O Si O O O Si O O Si O Si O Si O O O Si O Si Si O Si Si O O O O Si O O O O O Si O O O O O Si Si Si Si O O O O O O O O Si O O Si Si Si O O Si O Si O O Hf O Hf Hf Hf Hf O Hf O Hf Hf O O Hf O Hf O Hf O Hf O O Hf O O O Hf O Hf O O O O O O O O O O Hf O O O O O O O O O O O Hf Hf Hf O Hf O O Hf O O O O Hf O Hf O Hf O O O La O Lu O La Lu O La La O La O O O O O O O Lu La O Lu O O O O O Lu Lu O", "tags": "010100001001101001000101011101000010001111011110110101011011111010010011112211221221121212112222111112212221122121222111122212211112121112222121111111111111111111111111111111", "positions_angstrom": [[2.121, 7.28, 5.384], [6.849, 9.662, 9.68], [10.264, 1.556, 8.12], [6.55, 6.74, 15.332], [2.691, 8.242, 7.874], [8.355, 8.876, 6.939], [4.831, 10.38, 6.268], [0.05, 10.174, 6.159], [8.935, 7.348, 15.962], [6.27, 8.581, 8.507], [0.687, 0.964, 6.896], [2.72, 9.533, 11.521], [1.371, 2.65, 10.085], [10.127, 7.461, 5.756], [3.657, 1.5, 13.234], [0.096, 8.623, 8.171], [5.405, 4.219, 6.534], [6.051, 4.667, 9.951], [1.073, 3.748, 7.724], [0.381, 2.865, 8.879], [3.674, 9.359, 5.69], [8.353, 5.641, 11.763], [3.021, 3.514, 5.861], [7.336, 0.718, 9.345], [0.8, 4.905, 5.401], [5.848, 2.484, 15.141], [8.509, 4.326, 12.769], [7.405, 7.86, 16.176], [0.868, 6.426, 5.968], [5.023, 4.514, 11.147], [1.425, 3.586, 6.149], [3.498, 0.993, 8.491], [4.831, 1.484, 5.794], [4.603, 10.494, 7.861], [5.495, 9.522, 10.649], [6.742, 6.724, 6.777], [9.913, 8.779, 6.709], [4.023, 2.496, 8.093], [3.5, 0.821, 10.079], [1.474, 6.493, 12.513], [7.755, 2.124, 11.5], [9.283, 3.077, 9.547], [6.857, 8.356, 7.021], [7.331, 5.516, 10.536], [3.43, 5.221, 17.129], [9.797, 5.94, 11.097], [9.464, 2.145, 17.452], [1.055, 6.288, 7.587], [0.465, 7.01, 11.377], [8.056, 2.74, 12.954], [1.317, 7.613, 8.477], [9.179, 9.586, 11.742], [0.813, 2.128, 5.746], [3.084, 2.673, 12.351], [2.126, 0.716, 7.638], [4.659, 0.456, 12.478], [5.132, 3.852, 15.7], [6.137, 9.443, 6.025], [6.676, 3.266, 9.372], [1.355, 7.233, 10.028], [4.116, 10.2, 11.126], [9.127, 2.072, 13.901], [6.617, 2.896, 13.769], [5.452, 5.758, 7.148], [7.868, 2.263, 9.874], [3.242, 7.932, 6.356], [4.287, 6.706, 6.541], [8.057, 9.052, 10.599], [4.372, 2.923, 6.55], [5.309, 5.519, 8.754], [3.559, 4.091, 15.994], [8.369, 9.739, 13.119], [1.847, 3.83, 19.783], [8.968, 4.024, 17.77], [1.742, 3.718, 23.23], [3.492, 5.132, 23.716], [1.789, 2.621, 21.349], [8.56, 2.412, 21.236], [3.492, 10.379, 23.729], [5.246, 6.244, 23.435], [5.335, 7.85, 21.218], [8.74, 3.714, 23.234], [-0.008, 5.129, 23.716], [1.761, 5.838, 20.433], [9.566, 7.822, 20.207], [1.741, 0.992, 23.433], [8.665, 9.336, 21.139], [3.49, 9.005, 25.201], [1.845, 9.485, 20.853], [6.988, 3.756, 25.188], [2.503, 0.91, 15.83], [1.747, 1.045, 19.993], [8.742, 2.463, 24.817], [1.741, 8.966, 23.246], [3.488, 3.76, 25.186], [-0.007, 10.378, 23.729], [1.094, 6.318, 18.561], [2.67, 7.641, 20.782], [3.886, 2.374, 21.08], [2.521, 8.83, 17.323], [8.577, 5.95, 18.696], [6.994, 5.13, 23.719], [-0.009, 6.564, 25.246], [8.828, 0.694, 20.144], [3.492, 1.321, 25.246], [5.239, 3.72, 23.232], [5.239, 8.967, 23.246], [6.965, 10.33, 21.725], [7.068, 5.0, 21.62], [-0.008, 1.32, 25.247], [-0.006, 3.758, 25.186], [10.041, 4.838, 16.256], [1.742, 7.711, 24.825], [8.841, 3.786, 19.888], [6.997, 6.564, 25.249], [8.742, 0.987, 23.438], [5.244, 0.992, 23.435], [6.514, 2.422, 21.229], [7.319, 7.645, 21.277], [3.374, 5.01, 21.606], [0.056, 9.911, 21.654], [8.743, 6.242, 23.431], [8.74, 8.963, 23.244], [3.492, 6.565, 25.245], [5.221, 4.16, 20.978], [6.99, 10.377, 23.731], [5.242, 2.468, 24.816], [3.212, 0.325, 17.645], [8.628, 5.97, 20.679], [5.252, 6.218, 20.172], [3.536, 10.268, 21.642], [1.743, 2.468, 24.815], [5.381, 9.301, 19.978], [1.74, 6.244, 23.43], [1.42, 7.708, 16.004], [7.461, 4.395, 16.626], [5.294, 0.778, 20.951], [6.992, 1.318, 25.251], [8.743, 7.71, 24.825], [-0.008, 9.005, 25.201], [5.244, 7.713, 24.826], [0.044, 5.534, 21.455], [6.987, 9.004, 25.202], [4.152, 7.98, 17.745], [6.348, 8.338, 13.321], [2.668, 4.655, 14.782], [-0.109, 0.618, 18.579], [5.242, 1.198, 19.053], [5.593, 5.873, 17.85], [3.458, 2.326, 18.811], [6.584, 1.458, 16.079], [8.862, 0.47, 15.569], [3.412, 5.12, 12.522], [1.177, 9.178, 18.863], [2.314, 8.465, 13.729], [9.107, 9.723, 17.652], [-0.05, 2.274, 21.794], [7.923, 6.688, 12.903], [10.066, 0.342, 11.278], [6.994, 7.896, 17.722], [4.391, 1.761, 14.654], [2.845, 2.774, 16.657], [9.788, 7.749, 18.082], [5.674, 9.954, 17.662], [4.209, 7.369, 13.171], [1.42, 5.721, 16.531], [6.999, 9.273, 15.486], [4.983, 3.871, 19.047], [2.251, 0.731, 13.68], [3.36, 9.574, 15.502], [0.765, 0.293, 16.302], [8.326, 5.454, 14.972], [1.451, 1.112, 11.465], [10.329, 8.395, 11.926]]}, "run_times": ["melt and quench of 2 cells with the learned potential PET-MAD, 64 runs (174 atoms): 2,757 to 5,370 s each on 4 vCPUs (AMD EPYC, Intel Xeon).", "r²SCAN relaxation, 128 runs (174 atoms): 119 to 1,285 s each on 16 vCPUs (AMD EPYC, Intel Xeon).", "HSE06 single point, 3 runs (174 atoms): 583 to 1,109 s each on 16 vCPUs (AMD EPYC, Intel Xeon)."]}